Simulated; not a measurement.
{"series": "Rh (in place of Cu) paired with another guest in Cu", "what_changes": "the other guest", "about": "These values are gathered from the members' own records, and the series may have further members that aren't given here. A pair of members is compared in the methods that have both. The methods disagree on it if two put it in opposite orders, each by more than any stated margin, and it's otherwise too close to tell if one is within that margin. Signs are counted likewise. A percentage is null where the mean size is within the margin. Agreement between methods doesn't show that they're right.", "quantities": [{"quantity": "the greatest binding energy among the forms calculated, positive where the two attract, in eV", "methods_and_checks": ["Plane-wave PAW DFT in VASP 6.6.1, at 0 K and with no zero-point energy, in one periodic supercell of the ideal crystal. The learned potential PET-MAD proposed starts, and r²SCAN relaxed them. PBEsol and RPBE are single points on those structures, scaled to each one's own volume, and might themselves prefer others. All three share r²SCAN's corrections for a denser k-mesh and for elastic images. Against five measured pairs of substitutional metals in Cu and Ag, r²SCAN's mean error is 0.03 eV (29%), and it missed our mark on their differences, so close members may be out of order. It binds six measured pairs with interstitial guests in Nb and Ta 8 to 80% too weakly, which met our mark for two interstitials, and missed it for an interstitial with a substitutional guest. Compounds haven't been checked. In three tests in Al and Cu, a larger cell moved r²SCAN's values by 0.001 to 0.08 eV (2 to 60%)."], "members": [{"member": "C (between the sites)", "note": "r²SCAN's are 1.87 Å apart. Its own record lists doubts.", "r²SCAN": 0.514, "PBEsol": 0.534, "RPBE": 0.553}, {"member": "F (in place of Cu)", "note": "r²SCAN's are 4.02 Å apart.", "r²SCAN": 0.021, "PBEsol": 0.013, "RPBE": 0.007}, {"member": "H (between the sites)", "note": "r²SCAN's are 1.73 Å apart.", "r²SCAN": 0.213, "PBEsol": 0.212, "RPBE": 0.251}, {"member": "In (in place of Cu)", "note": "r²SCAN's are 2.63 Å apart.", "r²SCAN": 0.138, "PBEsol": 0.128, "RPBE": 0.16}, {"member": "N (between the sites)", "note": "r²SCAN's are 1.93 Å apart.", "r²SCAN": 0.118, "PBEsol": 0.16, "RPBE": 0.158}, {"member": "O (between the sites)", "note": "r²SCAN's are 4.06 Å apart.", "r²SCAN": -0.004, "PBEsol": -0.008, "RPBE": 0.001}], "agreement": {"margin": 0.02, "all methods": {"on_each_member's_sign": {"agree": 4, "disagree": 0, "too_close_to_tell": 2}, "on_each_pair's_order": {"agree": 13, "disagree": 0, "too_close_to_tell": 2}}, "PBEsol against r²SCAN": {"on_each_member's_sign": {"agree": 4, "disagree": 0, "too_close_to_tell": 2}, "on_each_pair's_order": {"agree": 14, "disagree": 0, "too_close_to_tell": 1}, "mean_difference": 0.0065, "mean_absolute_difference_as_percent_of_the_mean_size": 8.4, "mean_absolute_difference_in_changes_between_members_as_percent_of_their_mean_size": 10.9}, "RPBE against r²SCAN": {"on_each_member's_sign": {"agree": 4, "disagree": 0, "too_close_to_tell": 2}, "on_each_pair's_order": {"agree": 13, "disagree": 0, "too_close_to_tell": 2}, "mean_difference": 0.0217, "mean_absolute_difference_as_percent_of_the_mean_size": 15.7, "mean_absolute_difference_in_changes_between_members_as_percent_of_their_mean_size": 12.2}}}, {"quantity": "the binding energy of the closest form calculated (r²SCAN's lowest of any within 0.15 Å of the least distance), positive where the two attract, in eV", "methods_and_checks": ["Plane-wave PAW DFT in VASP 6.6.1, at 0 K and with no zero-point energy, in one periodic supercell of the ideal crystal. The learned potential PET-MAD proposed starts, and r²SCAN relaxed them. PBEsol and RPBE are single points on those structures, scaled to each one's own volume, and might themselves prefer others. All three share r²SCAN's corrections for a denser k-mesh and for elastic images. Against five measured pairs of substitutional metals in Cu and Ag, r²SCAN's mean error is 0.03 eV (29%), and it missed our mark on their differences, so close members may be out of order. It binds six measured pairs with interstitial guests in Nb and Ta 8 to 80% too weakly, which met our mark for two interstitials, and missed it for an interstitial with a substitutional guest. Compounds haven't been checked. In three tests in Al and Cu, a larger cell moved r²SCAN's values by 0.001 to 0.08 eV (2 to 60%)."], "members": [{"member": "C (between the sites)", "note": "r²SCAN's are 1.87 Å apart. Its own record lists doubts.", "r²SCAN": 0.514, "PBEsol": 0.534, "RPBE": 0.553}, {"member": "F (in place of Cu)", "note": "r²SCAN's are 2.93 Å apart.", "r²SCAN": -0.101, "PBEsol": -0.12, "RPBE": -0.136}, {"member": "H (between the sites)", "note": "r²SCAN's are 1.73 Å apart.", "r²SCAN": 0.213, "PBEsol": 0.212, "RPBE": 0.251}, {"member": "In (in place of Cu)", "note": "r²SCAN's are 2.63 Å apart.", "r²SCAN": 0.138, "PBEsol": 0.128, "RPBE": 0.16}, {"member": "N (between the sites)", "note": "r²SCAN's are 1.93 Å apart.", "r²SCAN": 0.118, "PBEsol": 0.16, "RPBE": 0.158}, {"member": "O (between the sites)", "note": "r²SCAN's are 2.06 Å apart.", "r²SCAN": -0.257, "PBEsol": -0.234, "RPBE": -0.231}], "agreement": {"margin": 0.02, "all methods": {"on_each_member's_sign": {"agree": 6, "disagree": 0}, "on_each_pair's_order": {"agree": 14, "disagree": 0, "too_close_to_tell": 1}}, "PBEsol against r²SCAN": {"on_each_member's_sign": {"agree": 6, "disagree": 0}, "on_each_pair's_order": {"agree": 14, "disagree": 0, "too_close_to_tell": 1}, "mean_difference": 0.00917, "mean_absolute_difference_as_percent_of_the_mean_size": 8.6, "mean_absolute_difference_in_changes_between_members_as_percent_of_their_mean_size": 8.8}, "RPBE against r²SCAN": {"on_each_member's_sign": {"agree": 6, "disagree": 0}, "on_each_pair's_order": {"agree": 14, "disagree": 0, "too_close_to_tell": 1}, "mean_difference": 0.0217, "mean_absolute_difference_as_percent_of_the_mean_size": 14.9, "mean_absolute_difference_in_changes_between_members_as_percent_of_their_mean_size": 9.1}}}]}